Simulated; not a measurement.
{"film": "amorphous GeSe", "guest": "Ta", "charge": "0", "method": "Plane-wave PAW DFT in our DFT code, at Γ, in fixed periodic cells with one added atom of the guest. Many starts were proposed by a learned potential, and r²SCAN found every structure here, with a cutoff of 330 eV, coarse grids and a held total spin. Energies are single points at those structures, with a free spin and the program's search for lower electronic states, in r²SCAN, r²SCAN+rVV10 and PBEsol at 570 eV, and in HSE06 and DD-PBE0 at 510 eV. (The cutoffs are smooth, and the program's warnings quote their upper ends, 10% higher.) Another method may prefer another site, spin or path than r²SCAN's. DD-PBE0 is PBE0 with 1/ε∞ of exact exchange, here 0.11. A full shell with a wide gap was tested for a magnetic state only in r²SCAN. There is no spin–orbit coupling, and no thermal or zero-point term. A cell's highest filled and lowest empty Kohn–Sham levels are given where they lie at the guest, shifted for its images, which can put them outside the gap.", "cells": "The film is modelled by 6 periodic cells, with no surface, which were chosen from 10 for a low energy and a wide gap. First a learned NEP potential quenched them from the melt at a median rate of about 0.5 K/ps under 0.3 GPa, and the learned PET-MAD-S 1.6 annealed those. r²SCAN, in an earlier build of our DFT code, then aged each by keeping whichever of over 100 local disturbances lowered it, and r²SCAN+rVV10 relaxed it to zero stress. This record uses 2 of them.", "check_against_measurements": "This film and charge haven't been checked. In the method's main check, which it missed, singly charged ions' barriers in SiO₂ and As₂Se₃ were about a quarter too low. Six looser comparisons were from 56% too low to 31% too high, and four disputed or doubtful measurements were missed by factors of 2 to 9.", "known_errors": "Cells' barriers scatter by a median 21% of their mean. A missed chain leaves a barrier too high, and a missed site too low. Searched twice as hard from another seed, 11 barriers under 2.8 eV moved by a mean of 7% (37% at worst). Higher ones are usually too high: 11 moved by a mean of 12% (39% at worst), mostly downwards. The RPA, at r²SCAN's structures, differed from 113 full shells' barriers by a mean of 4%, and VASP's r²SCAN from 14 barriers by 1%. In cells four times as large, 9 barriers at charge +1 moved by a mean of 1.4%, and 3 other saddles weren't found again. Real films have rarer and deeper traps, and other defects, than a few small cells do.", "film_alone": {"atoms_in_a_cell": {"Ge": 52, "Se": 52}, "density_g_per_cm3": 4.72, "r²SCAN_permittivity_at_Γ_as_a_median_of_three_cells": {"static": 15.19, "optical": 8.98}, "gap_at_Γ_eV": {"r²SCAN": 0.98, "r²SCAN+rVV10": 0.97, "PBEsol": 0.78, "HSE06": 1.33, "DD-PBE0": 1.3}}, "definitions": "A cell's barrier is the highest top on the lowest chain of hops found that takes the guest from its lowest site to a site at least 10 Å away, and counts from the lowest site. The search, in r²SCAN, pulled the guest from the low sites in many directions, ran elastic bands between some of them, converged the saddles that mattered, and relaxed to both sides of each. The other methods were run only at the first site and r²SCAN's one or two highest tops, so they can miss their own highest. It's that atom's own barrier, with no field and no other defect. The charge is the whole cell's, and the barrier has no correction for its images. The film's strain energy is that of its atoms as they stand, with the guest taken away, over the untouched film. Its lasting change compares the last site with the first, each emptied and relaxed. Two of the film's atoms count as bonded up to 0.33 Å over their covalent radii's sum, unless both are Si, Ge, B or P and they share two or more N, O or C neighbours. A bond is listed as broken or made only if their distance also changes by over 0.5 Å, and a metal's contacts with metals, Si or Ge aren't listed.", "this_charge's_mean_energy_over_the_stablest_at_mid-gap_eV": {"r²SCAN": 0.02, "HSE06": 0.09}, "mean_barrier_eV": {"r²SCAN": 3.01, "r²SCAN+rVV10": 3.0, "PBEsol": 2.86, "HSE06": 3.16, "DD-PBE0": 2.9}, "methods_spread_percent_of_r²SCAN's": 10, "methods_agree_on_the_cells'_order": true, "rates": {"about": "log₁₀ of the rate a second of such a move, from each method's mean barrier, with an assumed prefactor of 10¹³ a second, no field, and the film and the charge unchanged. An error of 0.2 eV is 1.5 powers of ten at 400 °C.", "100 °C": {"r²SCAN": -27.7, "r²SCAN+rVV10": -27.5, "PBEsol": -25.6, "HSE06": -29.7, "DD-PBE0": -26.2, "r²SCAN's_slowest_and_fastest_cells": [-30.1, -25.3]}, "400 °C": {"r²SCAN": -9.5, "r²SCAN+rVV10": -9.5, "PBEsol": -8.4, "HSE06": -10.7, "DD-PBE0": -8.7, "r²SCAN's_slowest_and_fastest_cells": [-10.9, -8.2]}}, "by_cell": {"cell 1": {"search": "175 pulls (66 of them drawing together atoms of the film that had lost a bond) and 5 bands met 170 sites and 8 converged saddles, in 10,396 force calls, of which the last 8,037 gained little or nothing.", "barrier_eV": {"r²SCAN": 2.83, "r²SCAN+rVV10": 2.79, "PBEsol": 2.66, "HSE06": 2.98, "DD-PBE0": 2.59}, "r²SCAN": {"lowest_site": {"film's_bonds_changed": {"broken": {"Ge–Se": 4}, "made": {"Ge–Se": 3}}, "neighbours_Å": "Se 2.48, Se 2.63, Ge 2.65, Se 2.66, Se 2.67, Ge 2.69, Ge 2.75, Ge 2.95", "guest's_Bader_charge_e": 1.57, "cell's_moment_μB": 1.0, "guest's_Hirshfeld_moment_μB": 0.19, "film's_strain_energy_eV": 3.52, "atoms_within_3.6_Å_of_the_guest_xyz": "Se 1.61 -1.73 -0.78; Se -2.32 1.20 -0.22; Ge 0.21 0.57 -2.58; Se -0.56 -1.35 2.23; Se 1.36 2.10 -0.91; Ge 0.04 1.14 2.44; Ge -1.67 -1.85 -1.15; Ge 2.55 -0.67 1.34"}, "highest_top": {"distance_from_the_lowest_site_Å": 7.1, "film's_bonds_changed_since_then": {"broken": {"Ge–Se": 13, "Ge–Ge": 1}, "made": {"Ge–Se": 10, "Ge–Ge": 1}}, "neighbours_Å": "Se 2.35, Se 2.49, Se 2.62, Se 2.69, Se 2.76, Se 3.01", "guest's_Bader_charge_e": 1.78, "cell's_moment_μB": 1.0, "guest's_Hirshfeld_moment_μB": 0.18, "film's_strain_energy_eV": 5.85, "atoms_within_3.6_Å_of_the_guest_xyz": "Se -2.03 -0.46 1.09; Se 1.68 0.98 1.55; Se -1.05 0.27 -2.39; Se 2.33 -0.63 -1.19; Se 0.22 -2.75 0.10; Se -0.98 2.84 0.00; Ge -2.57 1.83 -1.37"}, "hops": [{"top_eV": 2.54, "top_is": "the highest point of a pull or a band, as no saddle converged", "neighbours_at_the_top_Å": "Se 2.52, Ge 2.59, Ge 2.62, Ge 2.67, Se 2.74, Se 2.78, Se 2.85, Ge 2.88", "next_site_eV": 0.86, "neighbours_there_Å": "Se 2.37, Se 2.64, Ge 2.65, Se 2.67, Se 2.69, Ge 2.71, Ge 2.74", "guest_moves_Å": 0.1, "film's_largest_move_Å": 1.5}, {"top_eV": 2.04, "top_is": "the highest point of a pull or a band, as no saddle converged", "neighbours_at_the_top_Å": "Se 2.36, Se 2.46, Ge 2.57, Se 2.58, Ge 2.77, Ge 2.98", "next_site_eV": 1.11, "neighbours_there_Å": "Se 2.49, Se 2.50, Se 2.57, Ge 2.61, Ge 2.71, Ge 2.94, Ge 3.06", "guest_moves_Å": 1.6, "film's_largest_move_Å": 1.5}, {"top_eV": 2.54, "neighbours_at_the_top_Å": "Se 2.51, Ge 2.61, Ge 2.66, Se 2.66, Se 2.68, Ge 2.74, Ge 2.77", "next_site_eV": 0.99, "neighbours_there_Å": "Se 2.44, Se 2.54, Ge 2.54, Se 2.60, Ge 2.61, Ge 2.75, Ge 2.95", "guest_moves_Å": 1.9, "film's_largest_move_Å": 1.7, "lesser_sites_passed": 3}, {"top_eV": 1.37, "neighbours_at_the_top_Å": "Se 2.43, Se 2.46, Se 2.58, Ge 2.59, Ge 3.10, Ge 3.11, Se 3.14, Ge 3.42", "next_site_eV": 0.68, "neighbours_there_Å": "Se 2.44, Se 2.46, Se 2.54, Se 2.62, Se 2.70", "guest_moves_Å": 2.2, "film's_largest_move_Å": 1.0}, {"top_eV": 2.83, "neighbours_at_the_top_Å": "Se 2.35, Se 2.49, Se 2.62, Se 2.69, Se 2.76, Se 3.01", "next_site_eV": 1.58, "neighbours_there_Å": "Se 2.36, Se 2.60, Se 2.68, Ge 2.69, Se 2.75, Se 2.75, Se 3.00", "guest_moves_Å": 3.1, "film's_largest_move_Å": 1.0, "lesser_sites_passed": 3}, {"top_eV": 2.51, "neighbours_at_the_top_Å": "Se 2.35, Se 2.47, Se 2.54, Se 2.60, Ge 2.72, Ge 2.88", "next_site_eV": 2.06, "neighbours_there_Å": "Se 2.38, Se 2.45, Se 2.53, Se 2.53, Ge 2.68", "guest_moves_Å": 2.6, "film's_largest_move_Å": 3.8, "lesser_sites_passed": 1}], "film's_bonds_changed_at_the_end": {"broken": {"Ge–Se": 13, "Ge–Ge": 1}, "made": {"Ge–Ge": 1, "Ge–Se": 11}}, "lasting_change_in_the_film_eV": 0.85}}, "cell 2": {"search": "6 paths that a learned potential proposed, 443 pulls (195 of them drawing together atoms of the film that had lost a bond) and 19 bands met 469 sites and 38 converged saddles, in 32,993 force calls, of which the last 7,419 gained little or nothing.", "barrier_eV": {"r²SCAN": 3.19, "r²SCAN+rVV10": 3.2, "PBEsol": 3.06, "HSE06": 3.34, "DD-PBE0": 3.22}, "r²SCAN": {"lowest_site": {"film's_bonds_changed": {"broken": {"Ge–Ge": 2, "Ge–Se": 6}, "made": {"Ge–Ge": 3, "Ge–Se": 5}}, "neighbours_Å": "Se 2.50, Se 2.65, Se 2.69, Se 2.71, Ge 2.71, Se 2.73, Se 2.81", "guest's_Bader_charge_e": 1.69, "cell's_moment_μB": 1.0, "guest's_Hirshfeld_moment_μB": 0.44, "film's_strain_energy_eV": 3.51, "atoms_within_3.6_Å_of_the_guest_xyz": "Se -0.32 -1.88 -1.61; Se 0.07 -0.83 2.52; Se 2.40 -1.19 0.09; Se -2.60 -0.38 0.64; Ge -1.90 1.23 -1.50; Se 1.55 2.05 -0.90; Se -0.81 2.40 1.22; Ge 3.06 1.24 0.87; Ge -1.90 0.78 2.82"}, "highest_top": {"distance_from_the_lowest_site_Å": 4.2, "film's_bonds_changed_since_then": {"broken": {"Ge–Ge": 3, "Ge–Se": 9}, "made": {"Ge–Ge": 4, "Ge–Se": 7}}, "neighbours_Å": "Se 2.45, Se 2.51, Se 2.56, Se 2.57, Se 2.88", "guest's_Bader_charge_e": 1.69, "cell's_moment_μB": 1.0, "guest's_Hirshfeld_moment_μB": 0.7, "highest_filled_level": {"over_the_film's_valence_edge_eV": 0.37, "share_on_the_guest": 0.42}, "film's_strain_energy_eV": 5.94, "atoms_within_3.6_Å_of_the_guest_xyz": "Se 0.33 -1.46 1.94; Se 1.96 0.72 -1.39; Se -2.55 0.10 0.19; Se -0.54 2.47 0.46; Se 0.27 -1.68 -2.32; Ge 0.24 2.69 -2.11; Ge -0.91 -3.21 0.82"}, "hops": [{"top_eV": 2.2, "top_is": "the highest point of a pull or a band, as no saddle converged", "neighbours_at_the_top_Å": "Se 2.39, Ge 2.50, Se 2.53, Se 2.64, Ge 2.70, Ge 3.16, Ge 3.47", "next_site_eV": 0.56, "neighbours_there_Å": "Se 2.43, Se 2.55, Se 2.58, Se 2.69, Se 2.71, Ge 2.72, Ge 2.88, Ge 3.13", "guest_moves_Å": 1.3, "film's_largest_move_Å": 3.1, "lesser_sites_passed": 3}, {"top_eV": 1.67, "neighbours_at_the_top_Å": "Se 2.32, Se 2.42, Se 2.58, Se 2.60, Ge 2.71, Ge 3.49", "next_site_eV": 0.32, "neighbours_there_Å": "Se 2.53, Se 2.55, Se 2.55, Ge 2.66, Ge 2.73, Se 2.73, Ge 2.76", "guest_moves_Å": 1.4, "film's_largest_move_Å": 2.3, "lesser_sites_passed": 2}, {"top_eV": 2.9, "neighbours_at_the_top_Å": "Se 2.42, Se 2.51, Se 2.59, Se 2.71, Se 2.73, Ge 2.84, Se 3.36", "next_site_eV": 0.96, "neighbours_there_Å": "Se 2.41, Se 2.53, Se 2.62, Se 2.69, Se 2.74, Ge 2.89, Se 2.97", "guest_moves_Å": 3.0, "film's_largest_move_Å": 1.5, "lesser_sites_passed": 5}, {"top_eV": 3.19, "neighbours_at_the_top_Å": "Se 2.45, Se 2.51, Se 2.56, Se 2.57, Se 2.88", "next_site_eV": 0.93, "neighbours_there_Å": "Se 2.45, Se 2.63, Se 2.69, Se 2.76, Se 2.77, Se 2.78, Se 2.89", "guest_moves_Å": 2.8, "film's_largest_move_Å": 1.6, "lesser_sites_passed": 3}, {"top_eV": 2.96, "top_is": "the highest point of a pull or a band, as no saddle converged", "neighbours_at_the_top_Å": "Se 2.37, Se 2.55, Se 2.56, Se 2.61, Ge 2.71, Se 2.97, Ge 3.15", "next_site_eV": 1.14, "neighbours_there_Å": "Se 2.46, Se 2.50, Se 2.51, Se 2.56, Se 2.61", "guest_moves_Å": 6.2, "film's_largest_move_Å": 2.9, "lesser_sites_passed": 12}, {"top_eV": 2.16, "neighbours_at_the_top_Å": "Se 2.44, Se 2.62, Se 2.62, Se 2.63, Se 2.63, Ge 3.04, Ge 3.27", "next_site_eV": 1.68, "neighbours_there_Å": "Se 2.50, Se 2.52, Se 2.59, Se 2.76, Ge 2.79, Se 2.81, Se 2.91, Ge 3.32", "guest_moves_Å": 2.0, "film's_largest_move_Å": 0.8}], "film's_bonds_changed_at_the_end": {"broken": {"Ge–Se": 24, "Ge–Ge": 9}, "made": {"Ge–Se": 25, "Ge–Ge": 7}}, "lasting_change_in_the_film_eV": 0.83}}}, "doubts": ["Some of these results are doubtful; see the notes after them."], "notes_on_the_results": {"doubts": ["At the lowest site in cell 1, in PBEsol, much of the spin lies in the film, away from the guest.", "At the lowest site in cell 1, the program questions the state or energy in HSE06 and DD-PBE0 (gap_may_close).", "At the highest top in cell 1, in r²SCAN, r²SCAN+rVV10 and PBEsol, a hole lies in the film, or in a new bond between its anions.", "At the highest top in cell 1, in HSE06 and DD-PBE0, much of the spin lies in the film, away from the guest.", "In cell 1 the guest leaves the film damaged, so a lower way probably exists, which may be a collective one.", "At the lowest site in cell 2, the program questions the state or energy in DD-PBE0 (gap_may_close).", "In cell 2 the guest leaves the film damaged, so a lower way probably exists, which may be a collective one."]}, "run_times": ["further relaxations at one charge, in r²SCAN at the searches' cutoff, in our DFT code, 2 runs (105 atoms): 336 to 360 s each on one H100.", "a stretch of the search for hops, in r²SCAN at the searches' cutoff, in our DFT code, 5 runs (105 atoms): 880 to 4,263 s each on one H100.", "searches for saddles and their ends with a learned potential, and not DFT, 4 runs (105 atoms): 402 to 866 s each on one shared H100.", "bands that could complete a lower chain, in r²SCAN at the searches' cutoff, in our DFT code, 2 runs (105 atoms): 118 to 136 s each on one H100.", "single points in r²SCAN, with the search for lower states, in our DFT code, 8 runs (104 to 105 atoms): 552 to 3,345 s each on 8 vCPUs (AMD EPYC 9755).", "single points in r²SCAN, then r²SCAN+rVV10, then PBEsol, with the search for lower states, in our DFT code, 4 runs (105 atoms): 611 to 1,074 s each on 8 vCPUs (AMD EPYC 9755).", "single points in HSE06, then DD-PBE0, with the search for lower states, in our DFT code, 4 runs (105 atoms): 45 to 71 s each on one H100.", "relaxations of the film with the guest taken out, in r²SCAN at the searches' cutoff, in our DFT code, 2 runs (104 atoms): 854 to 961 s each on 4 vCPUs (AMD EPYC 9755).", "saddles from proposed paths, in r²SCAN at the searches' cutoff, in our DFT code (105 atoms): 600 s on one H100."]}